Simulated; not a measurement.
{"formula": "Ga5As3S3", "space_group": "Pmm2", "property": "Raman spectrum", "method": {"name": "harmonic modes at Γ, from force constants, Born charges and Raman tensors by perturbation theory in r²SCAN, with Placzek's formula for a powder's areas at 532 nm and 300 K, off resonance", "program": "The DFT code, with our own scripts for the modes, their symmetries and their areas", "known_error": "In our tests on 40 insulators, half of 110 measured Raman lines were met within 1.4%, and nine in ten within 7%; the line of largest area was the one that is measured strongest in 8 of 10 crystals (whose spectra we took from memory), and no efficiency was set against a measured one."}, "notes": ["Strongest means of largest area. Widths aren't calculated, and a narrow line may stand taller.", "Only a few kinds of bond are examined in naming a mode's motion, so it may also stretch others.", "Stability away from Γ wasn't calculated.", "The remaining notes are on the crystal's structure and ground state.", "The gap in r²SCAN is typically 20 to 30% too narrow, by our tests."], "caution": "Some of these results are doubtful; see the notes after them.", "structure": {"cell": {"a": 3.884, "b": 11.606, "c": 5.577}, "sites": [["Ga", "1a", 0, 0, 0], ["Ga", "2g", 0, 0.3454, 0.0274], ["Ga", "2h", 0.5, 0.1748, 0.5042], ["As", "1c", 0.5, 0, 0.2597], ["As", "2g", 0, 0.1767, 0.7627], ["S", "1b", 0, 0.5, 0.7964], ["S", "2h", 0.5, 0.3401, 0.2738]], "relaxed_in": "r²SCAN", "starting_structure": "a calculated one, made by putting other elements into a structure from the Materials Project or the Crystallography Open Database and relaxing it with the learned potential PET-OMat"}, "values": {"lines_allowed_by_symmetry": 30, "strongest_line_cm-1": 120, "strongest_line_percent_of_area": 41, "strongest_line_efficiency_1e-9_per_cm_per_sr": 2000, "total_efficiency_1e-9_per_cm_per_sr": 4700, "lines": [{"frequency_cm-1": 52, "symmetry": "A2", "area_percent_of_strongest": "<1", "kinetic_energy_and_motion": "Ga 60%, As 27%"}, {"frequency_cm-1": 67, "symmetry": "B2", "area_percent_of_strongest": 13, "kinetic_energy_and_motion": "Ga 58%, As 23%, S 19%"}, {"frequency_cm-1": 70, "symmetry": "B1", "area_percent_of_strongest": 2, "kinetic_energy_and_motion": "Ga 50%, S 27%, As 23%"}, {"frequency_cm-1": 83, "symmetry": "B1", "area_percent_of_strongest": 2, "kinetic_energy_and_motion": "Ga 53%, As 37%"}, {"frequency_cm-1": 87, "symmetry": "B1", "area_percent_of_strongest": 2, "kinetic_energy_and_motion": "S 69%, Ga 30%"}, {"frequency_cm-1": 88, "symmetry": "A2", "area_percent_of_strongest": 2, "kinetic_energy_and_motion": "Ga 72%, As 20%"}, {"frequency_cm-1": 91, "symmetry": "B2", "area_percent_of_strongest": "<1", "kinetic_energy_and_motion": "Ga 64%, As 29%"}, {"frequency_cm-1": 96, "symmetry": "A1", "area_percent_of_strongest": 7, "kinetic_energy_and_motion": "Ga 63%, As 21%, S 16%"}, {"frequency_cm-1": 120, "symmetry": "A1", "area_percent_of_strongest": 100, "kinetic_energy_and_motion": "Ga 51%, S 27%, As 23%"}, {"frequency_cm-1": 130, "symmetry": "B2", "area_percent_of_strongest": 5, "kinetic_energy_and_motion": "Ga 65%, As 18%, S 16%"}, {"frequency_cm-1": 148, "symmetry": "A1", "area_percent_of_strongest": 2, "kinetic_energy_and_motion": "Ga 64%, S 26%"}, {"frequency_cm-1": 161, "symmetry": "B2", "area_percent_of_strongest": 2, "kinetic_energy_and_motion": "Ga 48%, S 35%, As 16%"}, {"frequency_cm-1": 198, "symmetry": "A1", "area_percent_of_strongest": 21, "kinetic_energy_and_motion": "As 50%, S 36%"}, {"frequency_cm-1": 226, "symmetry": "A1", "area_percent_of_strongest": 1, "kinetic_energy_and_motion": "Ga 61%, As 37%"}, {"frequency_cm-1": 234, "symmetry": "B2", "area_percent_of_strongest": "<1", "kinetic_energy_and_motion": "As 67%, Ga 23%"}, {"frequency_cm-1": 243, "symmetry": "B2", "area_percent_of_strongest": "<1", "kinetic_energy_and_motion": "Ga 56%, S 28%, As 16%"}, {"frequency_cm-1": 252, "symmetry": "A1", "area_percent_of_strongest": 6, "kinetic_energy_and_motion": "Ga 41%, As 38%, S 22%"}, {"frequency_cm-1": 261, "symmetry": "B1", "area_percent_of_strongest": 1, "kinetic_energy_and_motion": "S 63%, Ga 26%; stretches Ga–S"}, {"frequency_cm-1": 261, "symmetry": "A2", "area_percent_of_strongest": "<1", "kinetic_energy_and_motion": "S 78%, Ga 20%; stretches Ga–S"}, {"frequency_cm-1": 264, "symmetry": "B1", "area_percent_of_strongest": 2, "kinetic_energy_and_motion": "As 45%, Ga 39%, S 16%"}, {"frequency_cm-1": 267, "symmetry": "A1", "area_percent_of_strongest": 8, "kinetic_energy_and_motion": "Ga 50%, As 46%"}, {"frequency_cm-1": 271, "symmetry": "A2", "area_percent_of_strongest": "<1", "kinetic_energy_and_motion": "As 50%, Ga 49%"}, {"frequency_cm-1": 271, "symmetry": "B2", "area_percent_of_strongest": 4, "kinetic_energy_and_motion": "As 46%, Ga 43%"}, {"frequency_cm-1": 276, "symmetry": "B1", "area_percent_of_strongest": 9, "kinetic_energy_and_motion": "Ga 51%, As 49%"}, {"frequency_cm-1": 278, "symmetry": "B2", "area_percent_of_strongest": 6, "kinetic_energy_and_motion": "As 50%, Ga 48%"}, {"frequency_cm-1": 280, "symmetry": "A1", "area_percent_of_strongest": 13, "kinetic_energy_and_motion": "Ga 46%, As 40%"}, {"frequency_cm-1": 334, "symmetry": "B2", "area_percent_of_strongest": "<1", "kinetic_energy_and_motion": "S 80%, Ga 18%; stretches Ga–S"}, {"frequency_cm-1": 351, "symmetry": "A1", "area_percent_of_strongest": 5, "kinetic_energy_and_motion": "S 82%, Ga 18%; stretches Ga–S"}, {"frequency_cm-1": 366, "symmetry": "A1", "area_percent_of_strongest": 21, "kinetic_energy_and_motion": "S 58%, Ga 41%; stretches Ga–S"}, {"frequency_cm-1": 411, "symmetry": "B2", "area_percent_of_strongest": "<1", "kinetic_energy_and_motion": "S 76%, Ga 24%; stretches Ga–S"}], "optical_modes_by_where_symmetry_allows_them": {"Raman": "4A2", "Raman and infrared": "10A1 + 6B1 + 10B2"}, "mean_electronic_permittivity": 7.9}, "ground_state": {"method": "r²SCAN", "program": "dft", "energy_above_hull_meV_per_atom": 20, "magnetic_order": "none"}, "notes_on_the_results": {"notes": ["In the vibration at 120 cm⁻¹, with the largest move of an atom taken as 0.1 Å, the first-order changes of length include +0.01 to +0.05 Å for Ga–As (2.42 to 2.45 Å long, and changing most at 2.44).", "For the three strongest lines, the sites with at least 15% of the kinetic energy are: Ga2 (26%), S2 (23%), As2 (23%) and Ga3 (19%) in the A1 line at 120 cm⁻¹; S1 (57%) and Ga2 (41%) in the A1 line at 366 cm⁻¹; As2 (38%) and S2 (32%) in the A1 line at 198 cm⁻¹. An element's sites are numbered in the structure's order.", "With a least direct gap of only 1.31 eV in r²SCAN, the Raman strengths are rough, and in our test a gap of 1.2 eV gave ZnO the wrong strongest line. They grow fast as a gap narrows, so any error in the gap shows in them, and a laser of 2.33 eV that is near the real gap, or above it, gives other strengths, by resonance.", "Polar modes are given at their transverse frequencies, with only the Raman area that is scattered within about 15 cm⁻¹ of those. Their longitudinal and oblique waves scatter at other frequencies, up to 432 cm⁻¹, and are left out of the lines, the total and the shares."]}, "run_times": {"this_property": ["r²SCAN DFPT Γ-point phonons, permittivity and Born charges with their ground state (11 atoms, 100 k-points, further k-points of its own for the field's response): 2.2 min on 16 vCPUs (Intel Xeon).", "r²SCAN DFPT Raman tensors and χ⁽²⁾ with their ground state (11 atoms, 48 k-points, 448-point k-mesh for the density and further k-points of its own for the field's response): 8.1 min on 16 vCPUs (AMD EPYC).", "Together these used 2.7 vCPU-hours."]}}